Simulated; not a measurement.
{"formula": "CaAu", "space_group": "Cmcm", "property": "surface energy and work function", "of": {"face": "(0 0 1)", "termination": "CaAu, with CaAu at 2.29 Å beneath it as cut"}, "method": {"name": "r²SCAN on a slab", "program": "dft", "known_error": "In our r²SCAN tests, work functions were 0.2 eV too low on average and up to 0.7 (37 faces of 16 crystals), and five elements' mean surface energies within 21% of measurement; compounds' are untested."}, "notes": ["The surface stress is rough: in our test on one face of a metal, it went from 0.8 to 1.9 N/m with the mesh and the thickness.", "The cut breaks 18.2 Ca–Au (3.11 Å) and 4.5 Au–Au (2.90 Å) bonds per nm², for the two new faces together.", "The slab is bare and stoichiometric. A learned potential (PET-OMat) chose its cut and starting positions, from which r²SCAN relaxed it. A reconstruction may have been missed, and no other thickness was tried.", "The values leave out spin–orbit coupling."], "values": {"surface_energy_J_per_m2": 0.8, "work_function_eV": 3.05, "tensile_surface_stress_averaged_over_directions_N_per_m": 0.6, "outer_atoms_move_out_from_slab_middle_A": {"Ca": -0.06, "Au": -0.12}}, "structure": {"cell": {"a": 3.99, "b": 11.037, "c": 4.58}, "sites": [["Ca", "4c", 0, 0.14, 0.25], ["Au", "4c", 0, 0.4197, 0.25]], "relaxed_in": "r²SCAN", "starting_structure": "a calculated one from the Materials Project", "slab": {"atoms": 12, "thickness_A": 13.7, "surface_cell": {"a": 3.99, "b": 5.87, "gamma": 109.9}}}, "ground_state": {"method": "r²SCAN", "program": "dft", "energy_above_hull_meV_per_atom": 0, "magnetic_order": "none"}, "run_times": {"this_property": ["The learned potential PET-OMat, first guess at the structure, which DFT may not use (4 atoms): 10 s on 4 vCPUs (Intel Xeon).", "The learned potential PET-OMat, screening and relaxations of candidate slabs, 3 runs (at most 112 atoms): from 19 s (1 face) to 75 s (13 faces) on 16 vCPUs, summing to 1.9 min.", "r²SCAN relaxation in a fixed cell (12 atoms, 80 k-points, cell with vacuum, 4 steps): 65 s on 4 vCPUs (Intel Xeon Platinum 8488C).", "r²SCAN single point (12 atoms, 168 k-points, cell with vacuum): 11 s on 16 vCPUs (AMD EPYC).", "r²SCAN single point (4 atoms, 2,016 k-points): 56 s on 4 vCPUs (Intel Xeon Platinum 8488C).", "r²SCAN relaxation in a fixed cell, 3 runs (cell with vacuum, 4 steps): from 19 s (12 atoms, 100 k-points) to 24 s (16 atoms, 56 k-points) on 16 vCPUs (AMD EPYC), summing to 65 s.", "r²SCAN single point, 3 runs (cell with vacuum): from 22 s (12 atoms, 196 k-points) to 35 s (16 atoms, 120 k-points) on 16 vCPUs (AMD EPYC), summing to 88 s.", "r²SCAN single point, 2 runs (4 atoms): 29 s (2,940 k-points) and 39 s (2,160 k-points) on 4 vCPUs (AMD EPYC).", "Together these used 88 vCPU-minutes.", "These runs were for 4 cuts of its faces together."]}}